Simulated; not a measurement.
{"material": "amorphous Lu₀.₇Mg₀.₃O₁.₃₅ on 4H-SiC", "family": "amorphous insulators on GaN and silicon carbide", "design": {"channel": "4H-SiC", "host": "Lu", "guest": "Mg", "share": 0.3, "nitrogen": 0}, "what": "one periodic stack of amorphous Lu₀.₇Mg₀.₃O₁.₃₅ and 4H-SiC(0001), with two interfaces", "formula": "Lu30Mg13C120H24O70Si120", "method": "Quenched from the melt with the learned potential PET-MAD, and partly relaxed in r²SCAN with the channel's inner planes held. The barriers use this stack's line-up, HSE06 edges for the channel, and dielectric-dependent PBE0 edges for the vibrating glass. The channel is two mirrored halves, whose backs are capped with hydrogen and face each other across a gap.", "check_against_measurements": {"summary": "Barriers for holes were compared with 18 photoemission values from three groups, mostly of simple oxides on GaN. A change of insulator within one group's values was 0.63 eV off, against 1.03 eV for predicting no change, but among the metal oxides alone it was hardly better than predicting no change. Barriers for electrons failed the same check (1.6 eV off, no better than no change), and oxynitrides, the interface's own dipole and the other properties are unchecked.", "properties": {"barrier for holes": {"bar": "missed, with an error in a change of 0.63 eV, where 0.5 was allowed and predicting no change gives 1.03", "least_change_taken_as_resolved": "0.65 eV"}}, "failed": {"barrier for electrons": "an error in a change of 1.63 eV, against a bar of 0.50 and 1.60 for predicting no change"}}, "known_limit": "Against 12 measured cases on GaN and SiC, ten of this method's conduction edges were within about 0.8 eV, as often high as low. MgO's was about 3 eV too low, and that of an oxide of Al and Ti 1.5 eV too high. So a change in the barrier for electrons between insulators was no better than predicting none.", "caveats": ["By our own rule, a cell is partly crystallised if its cations' strongest Bragg peak is over half a perfect crystal's. Glassy ones have 0.15 to 0.4 of it, and some lie between.", "The hybrid's gaps of these glasses can miss those of real films by about 2 eV either way. Silica's is 9.9 eV against a measured 8.9 (Afanas'ev and Stesmans, 2000), and MgO's barriers on GaN are 2.3 eV for holes and 0.1 for electrons, against a measured 1.2 and 2.8 (Supardan and colleagues, 2019)."], "quench_ps": 13.8, "partly_crystallised": false, "strongest_bragg_peak_of_the_cations": 0.249, "barriers_ev": {"electrons": 0.356, "holes": 2.166}, "r2scan_gap_at_one_k_point_ev": 1.204, "largest_force_left_ev_angstrom": 0.366, "structure_from_learned_potential": {"lattice_angstrom": [[9.228, 5.328, 0.0], [-9.228, 5.328, 0.0], [0.0, 0.0, 46.436]], "sites_fractional": [["Si", 0.003, 0.5061, 0.5903], ["Si", 0.1705, 0.8424, 0.591], ["Si", 0.0034, 0.0055, 0.5917], ["Si", 0.1715, 0.3419, 0.5908], ["Si", 0.3376, 0.6758, 0.5901], ["Si", 0.335, 0.1731, 0.591], ["Si", 0.5023, 0.5054, 0.5901], ["Si", 0.6656, 0.8393, 0.5907], ["Si", 0.5047, 0.009, 0.5898], ["Si", 0.6719, 0.3389, 0.5914], ["Si", 0.8404, 0.6744, 0.5896], ["Si", 0.8398, 0.1735, 0.5903], ["C", 0.1686, 0.6733, 0.5772], ["C", 0.3361, 0.0072, 0.5769], ["C", 0.1687, 0.1725, 0.5776], ["C", 0.337, 0.5071, 0.5766], ["C", 0.5022, 0.8404, 0.5763], ["C", 0.5035, 0.3376, 0.5774], ["C", 0.6701, 0.6727, 0.5774], ["C", 0.8361, 0.0039, 0.5774], ["C", 0.6725, 0.174, 0.5768], ["C", 0.836, 0.5046, 0.5769], ["C", 0.0043, 0.8409, 0.5767], ["C", 0.0046, 0.3403, 0.5768], ["Si", 0.1668, 0.6678, 0.5362], ["Si", 0.3335, 0.0011, 0.5362], ["Si", 0.1668, 0.1674, 0.5364], ["Si", 0.3338, 0.5011, 0.536], ["Si", 0.5004, 0.8345, 0.5359], ["Si", 0.5005, 0.3336, 0.5363], ["Si", 0.6672, 0.6678, 0.5362], ["Si", 0.8338, 0.0004, 0.5364], ["Si", 0.6677, 0.168, 0.5361], ["Si", 0.8335, 0.5003, 0.536], ["Si", 0.0008, 0.8349, 0.5361], ["Si", 0.0008, 0.3345, 0.5361], ["C", 0.1667, 0.5, 0.5225], ["C", 0.3333, 0.8333, 0.5225], ["C", 0.1667, 1.0, 0.5225], ["C", 0.3333, 0.3333, 0.5225], ["C", 0.5, 0.6667, 0.5225], ["C", 0.5, 0.1667, 0.5225], ["C", 0.6667, 0.5, 0.5225], ["C", 0.8333, 0.8333, 0.5225], ["C", 0.6667, 1.0, 0.5225], ["C", 0.8333, 0.3333, 0.5225], ["C", 0.0, 0.6667, 0.5225], ["C", 0.0, 0.1667, 0.5225], ["Si", 0.1667, 0.5, 0.4817], ["Si", 0.3333, 0.8333, 0.4817], ["Si", 0.1667, 1.0, 0.4817], ["Si", 0.3333, 0.3333, 0.4817], ["Si", 0.5, 0.6667, 0.4817], ["Si", 0.5, 0.1667, 0.4817], ["Si", 0.6667, 0.5, 0.4817], ["Si", 0.8333, 0.8333, 0.4817], ["Si", 0.6667, 1.0, 0.4817], ["Si", 0.8333, 0.3333, 0.4817], ["Si", 0.0, 0.6667, 0.4817], ["Si", 0.0, 0.1667, 0.4817], ["C", 0.1667, 0.6667, 0.4681], ["C", 0.3333, 0.0, 0.4681], ["C", 0.1667, 0.1667, 0.4681], ["C", 0.3333, 0.5, 0.4681], ["C", 0.5, 0.8333, 0.4681], ["C", 0.5, 0.3333, 0.4681], ["C", 0.6667, 0.6667, 0.4681], ["C", 0.8333, 0.0, 0.4681], ["C", 0.6667, 0.1667, 0.4681], ["C", 0.8333, 0.5, 0.4681], ["C", 0.0, 0.8333, 0.4681], ["C", 0.0, 0.3333, 0.4681], ["Si", 0.1667, 0.6667, 0.4275], ["Si", 0.3333, 0.0, 0.4275], ["Si", 0.1667, 0.1667, 0.4275], ["Si", 0.3333, 0.5, 0.4275], ["Si", 0.5, 0.8333, 0.4275], ["Si", 0.5, 0.3333, 0.4275], ["Si", 0.6667, 0.6667, 0.4275], ["Si", 0.8333, 0.0, 0.4275], ["Si", 0.6667, 0.1667, 0.4275], ["Si", 0.8333, 0.5, 0.4275], ["Si", 0.0, 0.8333, 0.4275], ["Si", 0.0, 0.3333, 0.4275], ["C", 1.0, 0.5, 0.414], ["C", 0.1667, 0.8333, 0.414], ["C", 0.0, 0.0, 0.414], ["C", 0.1667, 0.3333, 0.414], ["C", 0.3333, 0.6667, 0.414], ["C", 0.3333, 0.1667, 0.414], ["C", 0.5, 0.5, 0.414], ["C", 0.6667, 0.8333, 0.414], ["C", 0.5, 1.0, 0.414], ["C", 0.6667, 0.3333, 0.414], ["C", 0.8333, 0.6667, 0.414], ["C", 0.8333, 0.1667, 0.414], ["Si", 1.0, 0.5, 0.3733], ["Si", 0.1667, 0.8333, 0.3733], ["Si", 0.0, 0.0, 0.3733], ["Si", 0.1667, 0.3333, 0.3733], ["Si", 0.3333, 0.6667, 0.3733], ["Si", 0.3333, 0.1667, 0.3733], ["Si", 0.5, 0.5, 0.3733], ["Si", 0.6667, 0.8333, 0.3733], ["Si", 0.5, 1.0, 0.3733], ["Si", 0.6667, 0.3333, 0.3733], ["Si", 0.8333, 0.6667, 0.3733], ["Si", 0.8333, 0.1667, 0.3733], ["C", 0.1667, 0.6667, 0.3597], ["C", 0.3333, 0.0, 0.3597], ["C", 0.1667, 0.1667, 0.3597], ["C", 0.3333, 0.5, 0.3597], ["C", 0.5, 0.8333, 0.3597], ["C", 0.5, 0.3333, 0.3597], ["C", 0.6667, 0.6667, 0.3597], ["C", 0.8333, 0.0, 0.3597], ["C", 0.6667, 0.1667, 0.3597], ["C", 0.8333, 0.5, 0.3597], ["C", 0.0, 0.8333, 0.3597], ["C", 0.0, 0.3333, 0.3597], ["H", 0.1667, 0.6667, 0.3366], ["H", 0.3333, 0.0, 0.3366], ["H", 0.1667, 0.1667, 0.3366], ["H", 0.3333, 0.5, 0.3366], ["H", 0.5, 0.8333, 0.3366], ["H", 0.5, 0.3333, 0.3366], ["H", 0.6667, 0.6667, 0.3366], ["H", 0.8333, 0.0, 0.3366], ["H", 0.6667, 0.1667, 0.3366], ["H", 0.8333, 0.5, 0.3366], ["H", 0.0, 0.8333, 0.3366], ["H", 0.0, 0.3333, 0.3366], ["Si", 0.9933, 0.4975, 0.9999], ["Si", 0.1653, 0.8351, 0.9983], ["Si", 0.9966, 0.9983, 0.0078], ["Si", 0.156, 0.3277, 0.9989], ["Si", 0.3279, 0.6663, 0.9992], ["Si", 0.3306, 0.1691, 0.001], ["Si", 0.4965, 0.501, 0.9985], ["Si", 0.6597, 0.8302, 0.0006], ["Si", 0.494, 0.0034, 0.0003], ["Si", 0.6619, 0.3337, 0.9986], ["Si", 0.8262, 0.6663, 0.9973], ["Si", 0.8275, 0.1675, 0.0001], ["C", 0.1618, 0.667, 0.0128], ["C", 0.3275, 0.0004, 0.0139], ["C", 0.1626, 0.1672, 0.0145], ["C", 0.326, 0.4969, 0.0121], ["C", 0.4948, 0.8342, 0.0134], ["C", 0.4972, 0.3352, 0.0134], ["C", 0.6623, 0.6659, 0.0134], ["C", 0.8292, 0.9996, 0.0134], ["C", 0.6625, 0.1669, 0.0137], ["C", 0.8288, 0.5014, 0.0128], ["C", 0.9971, 0.831, 0.0128], ["C", 0.9951, 0.3318, 0.0138], ["Si", 0.1661, 0.6669, 0.0537], ["Si", 0.3326, 0.9998, 0.0543], ["Si", 0.1668, 0.1676, 0.0553], ["Si", 0.332, 0.4996, 0.0534], ["Si", 0.4986, 0.833, 0.054], ["Si", 0.5004, 0.3342, 0.0539], ["Si", 0.6655, 0.6655, 0.0538], ["Si", 0.8322, 0.0, 0.055], ["Si", 0.666, 0.1673, 0.0541], ["Si", 0.832, 0.5002, 0.0535], ["Si", 0.9997, 0.8318, 0.0545], ["Si", 0.9995, 0.3337, 0.0542], ["C", 0.1667, 0.5, 0.0677], ["C", 0.3333, 0.8333, 0.0677], ["C", 0.1667, 1.0, 0.0677], ["C", 0.3333, 0.3333, 0.0677], ["C", 0.5, 0.6667, 0.0677], ["C", 0.5, 0.1667, 0.0677], ["C", 0.6667, 0.5, 0.0677], ["C", 0.8333, 0.8333, 0.0677], ["C", 0.6667, 1.0, 0.0677], ["C", 0.8333, 0.3333, 0.0677], ["C", 0.0, 0.6667, 0.0677], ["C", 0.0, 0.1667, 0.0677], ["Si", 0.1667, 0.5, 0.1084], ["Si", 0.3333, 0.8333, 0.1084], ["Si", 0.1667, 1.0, 0.1084], ["Si", 0.3333, 0.3333, 0.1084], ["Si", 0.5, 0.6667, 0.1084], ["Si", 0.5, 0.1667, 0.1084], ["Si", 0.6667, 0.5, 0.1084], ["Si", 0.8333, 0.8333, 0.1084], ["Si", 0.6667, 1.0, 0.1084], ["Si", 0.8333, 0.3333, 0.1084], ["Si", 0.0, 0.6667, 0.1084], ["Si", 0.0, 0.1667, 0.1084], ["C", 0.1667, 0.6667, 0.122], ["C", 0.3333, 0.0, 0.122], ["C", 0.1667, 0.1667, 0.122], ["C", 0.3333, 0.5, 0.122], ["C", 0.5, 0.8333, 0.122], ["C", 0.5, 0.3333, 0.122], ["C", 0.6667, 0.6667, 0.122], ["C", 0.8333, 0.0, 0.122], ["C", 0.6667, 0.1667, 0.122], ["C", 0.8333, 0.5, 0.122], ["C", 0.0, 0.8333, 0.122], ["C", 0.0, 0.3333, 0.122], ["Si", 0.1667, 0.6667, 0.1627], ["Si", 0.3333, 0.0, 0.1627], ["Si", 0.1667, 0.1667, 0.1627], ["Si", 0.3333, 0.5, 0.1627], ["Si", 0.5, 0.8333, 0.1627], ["Si", 0.5, 0.3333, 0.1627], ["Si", 0.6667, 0.6667, 0.1627], ["Si", 0.8333, 0.0, 0.1627], ["Si", 0.6667, 0.1667, 0.1627], ["Si", 0.8333, 0.5, 0.1627], ["Si", 0.0, 0.8333, 0.1627], ["Si", 0.0, 0.3333, 0.1627], ["C", 1.0, 0.5, 0.1761], ["C", 0.1667, 0.8333, 0.1761], ["C", 0.0, 0.0, 0.1761], ["C", 0.1667, 0.3333, 0.1761], ["C", 0.3333, 0.6667, 0.1761], ["C", 0.3333, 0.1667, 0.1761], ["C", 0.5, 0.5, 0.1761], ["C", 0.6667, 0.8333, 0.1761], ["C", 0.5, 1.0, 0.1761], ["C", 0.6667, 0.3333, 0.1761], ["C", 0.8333, 0.6667, 0.1761], ["C", 0.8333, 0.1667, 0.1761], ["Si", 1.0, 0.5, 0.2169], ["Si", 0.1667, 0.8333, 0.2169], ["Si", 0.0, 0.0, 0.2169], ["Si", 0.1667, 0.3333, 0.2169], ["Si", 0.3333, 0.6667, 0.2169], ["Si", 0.3333, 0.1667, 0.2169], ["Si", 0.5, 0.5, 0.2169], ["Si", 0.6667, 0.8333, 0.2169], ["Si", 0.5, 1.0, 0.2169], ["Si", 0.6667, 0.3333, 0.2169], ["Si", 0.8333, 0.6667, 0.2169], ["Si", 0.8333, 0.1667, 0.2169], ["C", 0.1667, 0.6667, 0.2305], ["C", 0.3333, 0.0, 0.2305], ["C", 0.1667, 0.1667, 0.2305], ["C", 0.3333, 0.5, 0.2305], ["C", 0.5, 0.8333, 0.2305], ["C", 0.5, 0.3333, 0.2305], ["C", 0.6667, 0.6667, 0.2305], ["C", 0.8333, 0.0, 0.2305], ["C", 0.6667, 0.1667, 0.2305], ["C", 0.8333, 0.5, 0.2305], ["C", 0.0, 0.8333, 0.2305], ["C", 0.0, 0.3333, 0.2305], ["H", 0.1667, 0.6667, 0.2535], ["H", 0.3333, 0.0, 0.2535], ["H", 0.1667, 0.1667, 0.2535], ["H", 0.3333, 0.5, 0.2535], ["H", 0.5, 0.8333, 0.2535], ["H", 0.5, 0.3333, 0.2535], ["H", 0.6667, 0.6667, 0.2535], ["H", 0.8333, 0.0, 0.2535], ["H", 0.6667, 0.1667, 0.2535], ["H", 0.8333, 0.5, 0.2535], ["H", 0.0, 0.8333, 0.2535], ["H", 0.0, 0.3333, 0.2535], ["O", 0.3158, 0.2046, 0.9115], ["Lu", 0.3229, 0.3772, 0.9358], ["Mg", 0.9587, 0.1299, 0.9403], ["O", 0.6412, 0.6126, 0.7284], ["Lu", 0.7442, 0.9881, 0.8898], ["O", 0.8276, 0.6838, 0.9632], ["O", 0.4918, 0.5034, 0.9637], ["Lu", 0.4657, 0.1628, 0.7719], ["O", 0.6552, 0.8446, 0.626], ["O", 0.7452, 0.7771, 0.6778], ["O", 0.4562, 0.0269, 0.7383], ["O", 0.013, 0.1899, 0.7865], ["Lu", 0.0537, 0.0495, 0.8159], ["Mg", 0.4993, 0.1816, 0.6479], ["Mg", 0.2177, 0.6395, 0.775], ["O", 0.9102, 0.8294, 0.7642], ["O", 0.518, 0.0651, 0.8107], ["Lu", 0.3297, 0.2254, 0.8667], ["O", 0.2194, 0.7207, 0.7373], ["O", 0.1333, 0.215, 0.8465], ["O", 0.5287, 0.8626, 0.8539], ["O", 0.83, 0.166, 0.9652], ["Lu", 0.0229, 0.6871, 0.6562], ["Lu", 0.0385, 0.6393, 0.827], ["O", 0.2513, 0.0777, 0.7954], ["Mg", 0.3094, 0.9696, 0.8222], ["O", 0.2382, 0.5024, 0.91], ["Lu", 0.6462, 0.4116, 0.7146], ["O", 0.6773, 0.3398, 0.6273], ["O", 0.6879, 0.3245, 0.7826], ["O", 0.5295, 0.3621, 0.6761], ["Lu", 0.0384, 0.3948, 0.8832], ["O", 0.5823, 0.7612, 0.907], ["O", 0.3804, 0.0204, 0.6736], ["O", 0.8012, 0.5427, 0.8292], ["Lu", 0.4349, 0.8607, 0.6572], ["O", 0.7219, 0.0992, 0.6737], ["O", 0.9052, 0.2107, 0.9076], ["O", 0.5711, 0.5681, 0.8015], ["Mg", 0.561, 0.6906, 0.6983], ["Lu", 0.7004, 0.2979, 0.8277], ["O", 0.7637, 0.2964, 0.7248], ["O", 0.3186, 0.174, 0.9666], ["O", 0.9605, 0.5, 0.9078], ["O", 0.7116, 0.0606, 0.7673], ["O", 0.7959, 0.9167, 0.8099], ["Lu", 0.8118, 0.3192, 0.936], ["Lu", 0.0826, 0.355, 0.82], ["O", 0.8721, 0.0219, 0.7239], ["Lu", 0.8513, 0.2978, 0.7655], ["O", 0.6636, 0.3284, 0.9641], ["Lu", 0.7995, 0.7189, 0.802], ["Lu", 0.3334, 0.3548, 0.6573], ["Mg", 0.7407, 0.7621, 0.9373], ["O", 0.3256, 0.6737, 0.9639], ["O", 0.0493, 0.4134, 0.6789], ["Mg", 0.1818, 0.5214, 0.6456], ["Lu", 0.8462, 0.3238, 0.6584], ["O", 0.0301, 0.4852, 0.7912], ["Lu", 0.2103, 0.5536, 0.7071], ["Lu", 0.3986, 0.6424, 0.876], ["O", 0.1733, 0.5566, 0.8489], ["Lu", 0.8229, 0.9886, 0.652], ["O", 0.3744, 0.5481, 0.681], ["Lu", 0.3256, 0.0317, 0.9362], ["Lu", 0.4729, 0.5358, 0.761], ["O", 0.1835, 0.3586, 0.6259], ["Lu", 0.2101, 0.2161, 0.7287], ["Mg", 0.5808, 0.4918, 0.8391], ["O", 0.4332, 0.4782, 0.8651], ["O", 0.3172, 0.8329, 0.9124], ["Mg", 0.1741, 0.0191, 0.6528], ["O", 0.6571, 0.836, 0.966], ["O", 0.1691, 0.8402, 0.9628], ["O", 0.5343, 0.2996, 0.8483], ["O", 0.4803, 0.0094, 0.9653], ["O", 0.8552, 0.6754, 0.6248], ["O", 0.0061, 0.0073, 0.6275], ["Lu", 0.2528, 0.907, 0.7086], ["O", 0.8242, 0.5241, 0.6803], ["O", 0.5077, 0.0224, 0.6246], ["Mg", 0.8614, 0.0055, 0.7672], ["O", 0.3067, 0.0128, 0.8621], ["O", 0.8543, 0.1795, 0.6254], ["O", 0.5993, 0.0472, 0.9076], ["O", 0.5115, 0.8378, 0.7065], ["Mg", 0.4315, 0.8374, 0.7444], ["Lu", 0.5828, 0.9042, 0.8073], ["O", 0.9891, 0.4849, 0.9649], ["O", 0.2011, 0.1814, 0.6849], ["O", 0.8948, 0.3008, 0.8435], ["O", 0.1685, 0.8536, 0.6262], ["O", 0.8681, 0.9485, 0.9199], ["O", 0.3377, 0.6849, 0.6252], ["O", 0.5031, 0.5021, 0.6253], ["O", 0.4412, 0.7281, 0.7766], ["O", 0.0055, 0.5072, 0.6263], ["O", 0.4385, 0.3177, 0.7442], ["Lu", 0.1455, 0.6424, 0.9345], ["O", 0.1573, 0.9971, 0.7369], ["Mg", 0.1219, 0.8869, 0.7736], ["Lu", 0.6822, 0.0632, 0.7177], ["Lu", 0.5043, 0.8554, 0.9385], ["O", 0.2204, 0.7155, 0.6762], ["O", 0.333, 0.178, 0.627], ["O", 0.0555, 0.8606, 0.684], ["Mg", 0.4376, 0.9571, 0.8783], ["Lu", 0.8983, 0.842, 0.7161], ["O", 0.0125, 0.8318, 0.8217], ["Lu", 0.6835, 0.571, 0.6533], ["O", 0.2516, 0.4442, 0.7435], ["O", 0.2089, 0.7882, 0.7984], ["O", 0.1377, 0.295, 0.9638]]}, "structure_after_r2scan": {"lattice_angstrom": [[9.228, 5.328, 0.0], [-9.228, 5.328, 0.0], [0.0, 0.0, 46.436]], "sites_fractional": [["Si", 0.0023, 0.5022, 0.5906], ["Si", 0.1696, 0.8385, 0.5909], ["Si", 0.0036, 0.0024, 0.5911], ["Si", 0.1708, 0.3386, 0.5907], ["Si", 0.3372, 0.6729, 0.5898], ["Si", 0.3341, 0.1693, 0.5907], ["Si", 0.5003, 0.5016, 0.5901], ["Si", 0.6642, 0.8361, 0.5903], ["Si", 0.5043, 0.006, 0.5892], ["Si", 0.6728, 0.3361, 0.5914], ["Si", 0.8406, 0.6716, 0.5894], ["Si", 0.8395, 0.1698, 0.5907], ["C", 0.1678, 0.6699, 0.5773], ["C", 0.3353, 0.0039, 0.5768], ["C", 0.1686, 0.1702, 0.5774], ["C", 0.3361, 0.5044, 0.5765], ["C", 0.5014, 0.8377, 0.5759], ["C", 0.5034, 0.3347, 0.5776], ["C", 0.6694, 0.6695, 0.5776], ["C", 0.8357, 0.0011, 0.5774], ["C", 0.6729, 0.1714, 0.5769], ["C", 0.8361, 0.5021, 0.577], ["C", 0.004, 0.8379, 0.5764], ["C", 0.0037, 0.3371, 0.577], ["Si", 0.1665, 0.6671, 0.5363], ["Si", 0.3332, 0.0005, 0.5362], ["Si", 0.1668, 0.1671, 0.5364], ["Si", 0.3336, 0.5006, 0.5361], ["Si", 0.5001, 0.8339, 0.5357], ["Si", 0.5006, 0.333, 0.5365], ["Si", 0.6671, 0.6672, 0.5364], ["Si", 0.8338, 0.0, 0.5364], ["Si", 0.668, 0.1678, 0.5362], ["Si", 0.8336, 0.4997, 0.5362], ["Si", 0.0008, 0.8343, 0.536], ["Si", 0.0007, 0.334, 0.5363], ["C", 0.1667, 0.5, 0.5225], ["C", 0.3333, 0.8333, 0.5225], ["C", 0.1667, 1.0, 0.5225], ["C", 0.3333, 0.3333, 0.5225], ["C", 0.5, 0.6667, 0.5225], ["C", 0.5, 0.1667, 0.5225], ["C", 0.6667, 0.5, 0.5225], ["C", 0.8333, 0.8333, 0.5225], ["C", 0.6667, 1.0, 0.5225], ["C", 0.8333, 0.3333, 0.5225], ["C", 0.0, 0.6667, 0.5225], ["C", 0.0, 0.1667, 0.5225], ["Si", 0.1667, 0.5, 0.4817], ["Si", 0.3333, 0.8333, 0.4817], ["Si", 0.1667, 1.0, 0.4817], ["Si", 0.3333, 0.3333, 0.4817], ["Si", 0.5, 0.6667, 0.4817], ["Si", 0.5, 0.1667, 0.4817], ["Si", 0.6667, 0.5, 0.4817], ["Si", 0.8333, 0.8333, 0.4817], ["Si", 0.6667, 1.0, 0.4817], ["Si", 0.8333, 0.3333, 0.4817], ["Si", 0.0, 0.6667, 0.4817], ["Si", 0.0, 0.1667, 0.4817], ["C", 0.1667, 0.6667, 0.4681], ["C", 0.3333, 0.0, 0.4681], ["C", 0.1667, 0.1667, 0.4681], ["C", 0.3333, 0.5, 0.4681], ["C", 0.5, 0.8333, 0.4681], ["C", 0.5, 0.3333, 0.4681], ["C", 0.6667, 0.6667, 0.4681], ["C", 0.8333, 0.0, 0.4681], ["C", 0.6667, 0.1667, 0.4681], ["C", 0.8333, 0.5, 0.4681], ["C", 0.0, 0.8333, 0.4681], ["C", 0.0, 0.3333, 0.4681], ["Si", 0.1667, 0.6667, 0.4275], ["Si", 0.3333, 0.0, 0.4275], ["Si", 0.1667, 0.1667, 0.4275], ["Si", 0.3333, 0.5, 0.4275], ["Si", 0.5, 0.8333, 0.4275], ["Si", 0.5, 0.3333, 0.4275], ["Si", 0.6667, 0.6667, 0.4275], ["Si", 0.8333, 0.0, 0.4275], ["Si", 0.6667, 0.1667, 0.4275], ["Si", 0.8333, 0.5, 0.4275], ["Si", 0.0, 0.8333, 0.4275], ["Si", 0.0, 0.3333, 0.4275], ["C", 1.0, 0.5, 0.414], ["C", 0.1667, 0.8333, 0.414], ["C", 0.0, 0.0, 0.414], ["C", 0.1667, 0.3333, 0.414], ["C", 0.3333, 0.6667, 0.414], ["C", 0.3333, 0.1667, 0.414], ["C", 0.5, 0.5, 0.414], ["C", 0.6667, 0.8333, 0.414], ["C", 0.5, 1.0, 0.414], ["C", 0.6667, 0.3333, 0.414], ["C", 0.8333, 0.6667, 0.414], ["C", 0.8333, 0.1667, 0.414], ["Si", 1.0, 0.5, 0.3733], ["Si", 0.1667, 0.8333, 0.3733], ["Si", 0.0, 0.0, 0.3733], ["Si", 0.1667, 0.3333, 0.3733], ["Si", 0.3333, 0.6667, 0.3733], ["Si", 0.3333, 0.1667, 0.3733], ["Si", 0.5, 0.5, 0.3733], ["Si", 0.6667, 0.8333, 0.3733], ["Si", 0.5, 1.0, 0.3733], ["Si", 0.6667, 0.3333, 0.3733], ["Si", 0.8333, 0.6667, 0.3733], ["Si", 0.8333, 0.1667, 0.3733], ["C", 0.1667, 0.6667, 0.3597], ["C", 0.3333, 0.0, 0.3597], ["C", 0.1667, 0.1667, 0.3597], ["C", 0.3333, 0.5, 0.3597], ["C", 0.5, 0.8333, 0.3597], ["C", 0.5, 0.3333, 0.3597], ["C", 0.6667, 0.6667, 0.3597], ["C", 0.8333, 0.0, 0.3597], ["C", 0.6667, 0.1667, 0.3597], ["C", 0.8333, 0.5, 0.3597], ["C", 0.0, 0.8333, 0.3597], ["C", 0.0, 0.3333, 0.3597], ["H", 0.1667, 0.6667, 0.3366], ["H", 0.3333, 0.0, 0.3366], ["H", 0.1667, 0.1667, 0.3366], ["H", 0.3333, 0.5, 0.3366], ["H", 0.5, 0.8333, 0.3366], ["H", 0.5, 0.3333, 0.3366], ["H", 0.6667, 0.6667, 0.3366], ["H", 0.8333, 0.0, 0.3366], ["H", 0.6667, 0.1667, 0.3366], ["H", 0.8333, 0.5, 0.3366], ["H", 0.0, 0.8333, 0.3366], ["H", 0.0, 0.3333, 0.3366], ["Si", 0.9922, 0.4926, 0.0005], ["Si", 0.1651, 0.8322, 0.9987], ["Si", 0.9969, 0.9949, 0.0083], ["Si", 0.1569, 0.3228, 0.9984], ["Si", 0.3253, 0.6598, 0.9989], ["Si", 0.331, 0.1635, 0.0004], ["Si", 0.4966, 0.4964, 0.9981], ["Si", 0.6607, 0.8257, 0.0005], ["Si", 0.4964, 0.9967, 0.9999], ["Si", 0.662, 0.3283, 0.998], ["Si", 0.827, 0.6608, 0.9975], ["Si", 0.8286, 0.164, 0.0002], ["C", 0.1609, 0.6633, 0.0127], ["C", 0.3299, 0.9968, 0.0135], ["C", 0.1639, 0.1631, 0.0142], ["C", 0.3263, 0.4927, 0.0118], ["C", 0.4944, 0.828, 0.0131], ["C", 0.4972, 0.3307, 0.0128], ["C", 0.6628, 0.6615, 0.0132], ["C", 0.8292, 0.9961, 0.0135], ["C", 0.6628, 0.1627, 0.0134], ["C", 0.8279, 0.4962, 0.0128], ["C", 0.9967, 0.8277, 0.0129], ["C", 0.9964, 0.3282, 0.0136], ["Si", 0.166, 0.6664, 0.0537], ["Si", 0.3332, 0.9993, 0.054], ["Si", 0.167, 0.1671, 0.0552], ["Si", 0.3318, 0.4987, 0.0532], ["Si", 0.4984, 0.8317, 0.0538], ["Si", 0.5005, 0.3333, 0.0535], ["Si", 0.6653, 0.6645, 0.0537], ["Si", 0.8322, 0.9995, 0.0551], ["Si", 0.666, 0.1667, 0.0539], ["Si", 0.8314, 0.499, 0.0535], ["Si", 0.9996, 0.8315, 0.0547], ["Si", 0.9998, 0.3331, 0.0541], ["C", 0.1667, 0.5, 0.0677], ["C", 0.3333, 0.8333, 0.0677], ["C", 0.1667, 1.0, 0.0677], ["C", 0.3333, 0.3333, 0.0677], ["C", 0.5, 0.6667, 0.0677], ["C", 0.5, 0.1667, 0.0677], ["C", 0.6667, 0.5, 0.0677], ["C", 0.8333, 0.8333, 0.0677], ["C", 0.6667, 1.0, 0.0677], ["C", 0.8333, 0.3333, 0.0677], ["C", 0.0, 0.6667, 0.0677], ["C", 0.0, 0.1667, 0.0677], ["Si", 0.1667, 0.5, 0.1084], ["Si", 0.3333, 0.8333, 0.1084], ["Si", 0.1667, 1.0, 0.1084], ["Si", 0.3333, 0.3333, 0.1084], ["Si", 0.5, 0.6667, 0.1084], ["Si", 0.5, 0.1667, 0.1084], ["Si", 0.6667, 0.5, 0.1084], ["Si", 0.8333, 0.8333, 0.1084], ["Si", 0.6667, 1.0, 0.1084], ["Si", 0.8333, 0.3333, 0.1084], ["Si", 0.0, 0.6667, 0.1084], ["Si", 0.0, 0.1667, 0.1084], ["C", 0.1667, 0.6667, 0.122], ["C", 0.3333, 0.0, 0.122], ["C", 0.1667, 0.1667, 0.122], ["C", 0.3333, 0.5, 0.122], ["C", 0.5, 0.8333, 0.122], ["C", 0.5, 0.3333, 0.122], ["C", 0.6667, 0.6667, 0.122], ["C", 0.8333, 0.0, 0.122], ["C", 0.6667, 0.1667, 0.122], ["C", 0.8333, 0.5, 0.122], ["C", 0.0, 0.8333, 0.122], ["C", 0.0, 0.3333, 0.122], ["Si", 0.1667, 0.6667, 0.1627], ["Si", 0.3333, 0.0, 0.1627], ["Si", 0.1667, 0.1667, 0.1627], ["Si", 0.3333, 0.5, 0.1627], ["Si", 0.5, 0.8333, 0.1627], ["Si", 0.5, 0.3333, 0.1627], ["Si", 0.6667, 0.6667, 0.1627], ["Si", 0.8333, 0.0, 0.1627], ["Si", 0.6667, 0.1667, 0.1627], ["Si", 0.8333, 0.5, 0.1627], ["Si", 0.0, 0.8333, 0.1627], ["Si", 0.0, 0.3333, 0.1627], ["C", 1.0, 0.5, 0.1761], ["C", 0.1667, 0.8333, 0.1761], ["C", 0.0, 0.0, 0.1761], ["C", 0.1667, 0.3333, 0.1761], ["C", 0.3333, 0.6667, 0.1761], ["C", 0.3333, 0.1667, 0.1761], ["C", 0.5, 0.5, 0.1761], ["C", 0.6667, 0.8333, 0.1761], ["C", 0.5, 1.0, 0.1761], ["C", 0.6667, 0.3333, 0.1761], ["C", 0.8333, 0.6667, 0.1761], ["C", 0.8333, 0.1667, 0.1761], ["Si", 1.0, 0.5, 0.2169], ["Si", 0.1667, 0.8333, 0.2169], ["Si", 0.0, 0.0, 0.2169], ["Si", 0.1667, 0.3333, 0.2169], ["Si", 0.3333, 0.6667, 0.2169], ["Si", 0.3333, 0.1667, 0.2169], ["Si", 0.5, 0.5, 0.2169], ["Si", 0.6667, 0.8333, 0.2169], ["Si", 0.5, 1.0, 0.2169], ["Si", 0.6667, 0.3333, 0.2169], ["Si", 0.8333, 0.6667, 0.2169], ["Si", 0.8333, 0.1667, 0.2169], ["C", 0.1667, 0.6667, 0.2305], ["C", 0.3333, 0.0, 0.2305], ["C", 0.1667, 0.1667, 0.2305], ["C", 0.3333, 0.5, 0.2305], ["C", 0.5, 0.8333, 0.2305], ["C", 0.5, 0.3333, 0.2305], ["C", 0.6667, 0.6667, 0.2305], ["C", 0.8333, 0.0, 0.2305], ["C", 0.6667, 0.1667, 0.2305], ["C", 0.8333, 0.5, 0.2305], ["C", 0.0, 0.8333, 0.2305], ["C", 0.0, 0.3333, 0.2305], ["H", 0.1667, 0.6667, 0.2535], ["H", 0.3333, 0.0, 0.2535], ["H", 0.1667, 0.1667, 0.2535], ["H", 0.3333, 0.5, 0.2535], ["H", 0.5, 0.8333, 0.2535], ["H", 0.5, 0.3333, 0.2535], ["H", 0.6667, 0.6667, 0.2535], ["H", 0.8333, 0.0, 0.2535], ["H", 0.6667, 0.1667, 0.2535], ["H", 0.8333, 0.5, 0.2535], ["H", 0.0, 0.8333, 0.2535], ["H", 0.0, 0.3333, 0.2535], ["O", 0.3501, 0.1871, 0.9087], ["Lu", 0.3319, 0.3424, 0.9361], ["Mg", 0.9576, 0.1193, 0.9408], ["O", 0.6359, 0.5986, 0.7279], ["Lu", 0.7506, 0.9691, 0.8902], ["O", 0.8334, 0.6716, 0.9632], ["O", 0.4927, 0.4962, 0.9631], ["Lu", 0.4461, 0.1423, 0.766], ["O", 0.6507, 0.8408, 0.6255], ["O", 0.7314, 0.7571, 0.6754], ["O", 0.4837, 0.0174, 0.737], ["O", 0.0783, 0.1552, 0.7801], ["Lu", 0.0849, 0.0097, 0.8124], ["Mg", 0.4982, 0.1751, 0.6468], ["Mg", 0.2288, 0.5961, 0.7729], ["O", 0.9397, 0.7333, 0.7555], ["O", 0.5566, 0.0137, 0.8058], ["Lu", 0.3563, 0.1974, 0.8626], ["O", 0.2214, 0.7152, 0.7391], ["O", 0.1606, 0.1827, 0.8421], ["O", 0.5299, 0.8129, 0.854], ["O", 0.8333, 0.1617, 0.9652], ["Lu", 0.0236, 0.6797, 0.6561], ["Lu", 0.0497, 0.6002, 0.8246], ["O", 0.2729, 0.0251, 0.7955], ["Mg", 0.3526, 0.9348, 0.8196], ["O", 0.2553, 0.444, 0.9046], ["Lu", 0.6355, 0.3954, 0.7129], ["O", 0.6811, 0.3377, 0.6277], ["O", 0.6756, 0.318, 0.7726], ["O", 0.5268, 0.3491, 0.6743], ["Lu", 0.0512, 0.3708, 0.8823], ["O", 0.5864, 0.7306, 0.9077], ["O", 0.3909, 0.0153, 0.6733], ["O", 0.8125, 0.498, 0.8216], ["Lu", 0.45, 0.8581, 0.6561], ["O", 0.72, 0.0712, 0.6733], ["O", 0.9002, 0.1929, 0.9072], ["O", 0.5874, 0.5682, 0.8012], ["Mg", 0.5545, 0.6741, 0.6977], ["Lu", 0.7109, 0.2452, 0.8164], ["O", 0.7614, 0.2858, 0.7125], ["O", 0.3188, 0.1616, 0.9655], ["O", 0.9825, 0.4898, 0.9069], ["O", 0.7896, 0.1317, 0.7622], ["O", 0.8163, 0.8872, 0.7998], ["Lu", 0.823, 0.3165, 0.9365], ["Lu", 0.0802, 0.3055, 0.8161], ["O", 0.8577, 0.9659, 0.7251], ["Lu", 0.8614, 0.3418, 0.7544], ["O", 0.6648, 0.3193, 0.9632], ["Lu", 0.821, 0.6804, 0.7938], ["Lu", 0.3246, 0.3381, 0.6574], ["Mg", 0.7422, 0.7463, 0.9379], ["O", 0.3147, 0.6606, 0.9635], ["O", 0.0469, 0.4089, 0.6799], ["Mg", 0.1838, 0.5173, 0.6455], ["Lu", 0.8402, 0.3021, 0.6603], ["O", 0.0316, 0.4481, 0.7888], ["Lu", 0.2158, 0.55, 0.7065], ["Lu", 0.4219, 0.5901, 0.875], ["O", 0.1804, 0.5024, 0.8452], ["Lu", 0.8237, 0.9694, 0.6516], ["O", 0.3682, 0.5318, 0.6805], ["Lu", 0.3438, 0.0211, 0.9359], ["Lu", 0.4755, 0.5179, 0.7609], ["O", 0.1816, 0.3523, 0.6259], ["Lu", 0.1954, 0.1898, 0.7314], ["Mg", 0.6098, 0.456, 0.8327], ["O", 0.4825, 0.4461, 0.8633], ["O", 0.3113, 0.8146, 0.9133], ["Mg", 0.1711, 0.0091, 0.6524], ["O", 0.662, 0.8294, 0.9658], ["O", 0.1681, 0.838, 0.963], ["O", 0.5378, 0.2505, 0.8344], ["O", 0.4878, 0.9926, 0.9647], ["O", 0.8561, 0.671, 0.6248], ["O", 0.0076, 0.0012, 0.6268], ["Lu", 0.262, 0.8998, 0.7068], ["O", 0.8254, 0.5513, 0.6848], ["O", 0.5086, 0.0186, 0.624], ["Mg", 0.8829, 0.0199, 0.7659], ["O", 0.3259, 0.9805, 0.8585], ["O", 0.8531, 0.1711, 0.6258], ["O", 0.5934, 0.0086, 0.9069], ["O", 0.5059, 0.8197, 0.7062], ["Mg", 0.4335, 0.8225, 0.7449], ["Lu", 0.5931, 0.8354, 0.809], ["O", 0.986, 0.4785, 0.9653], ["O", 0.1934, 0.168, 0.6861], ["O", 0.8955, 0.2484, 0.8409], ["O", 0.1654, 0.846, 0.6262], ["O", 0.8752, 0.9355, 0.9206], ["O", 0.3386, 0.6812, 0.6249], ["O", 0.4958, 0.4941, 0.6253], ["O", 0.4578, 0.7088, 0.7738], ["O", 0.0041, 0.5009, 0.6269], ["O", 0.428, 0.3065, 0.7423], ["Lu", 0.1343, 0.648, 0.9369], ["O", 0.2156, 0.0076, 0.7408], ["Mg", 0.1483, 0.8289, 0.7687], ["Lu", 0.6911, 0.0463, 0.7176], ["Lu", 0.4998, 0.8251, 0.938], ["O", 0.2245, 0.7086, 0.6758], ["O", 0.3304, 0.1702, 0.6268], ["O", 0.0613, 0.8557, 0.6847], ["Mg", 0.4334, 0.9095, 0.8783], ["Lu", 0.8734, 0.778, 0.7133], ["O", 0.0135, 0.785, 0.8181], ["Lu", 0.6793, 0.5575, 0.6516], ["O", 0.2519, 0.449, 0.7458], ["O", 0.2306, 0.7437, 0.7992], ["O", 0.1405, 0.2848, 0.9632]]}, "definitions": "The barrier for holes is the channel's valence edge less the insulator's, and that for electrons is the insulator's conduction edge less the channel's. By our own rule, the glass's valence edge passes over one filled level for every 20 anions, which in oxides usually puts it 0.2 to 0.7 eV under the highest, and with nitrogen can put it further. Its conduction edge passes over up to as many empty levels that are spread over fewer than ten atoms.", "run_times": ["r²SCAN and HSE06 on the channel's crystal (8 atoms): 8 s on 16 vCPUs (Intel Xeon).", "melt, quench and vibrations of the glass with PET-MAD, 6 runs (108 atoms): 1,909 to 2,036 s each on 4 vCPUs (AMD EPYC).", "r²SCAN relaxation of the glass in the DFT code, 6 runs (108 atoms): 130 to 658 s each on 16 vCPUs (AMD EPYC, Intel Xeon).", "levels of the glass in the DFT code, once with HSE06 and twice with dielectric-dependent PBE0, 6 runs (108 atoms): 650 to 868 s each on 16 vCPUs (AMD EPYC, Intel Xeon).", "melt and quench of the insulator on the channel with PET-MAD, 10 runs (281 atoms): 825 to 1,439 s each on 16 vCPUs (AMD EPYC, Intel Xeon).", "r²SCAN relaxation of the stack in the DFT code, 10 runs (377 atoms): 277 to 1,169 s each on 16 vCPUs (Intel Xeon)."]}